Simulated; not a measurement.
{"formula": "Cs2TaI6", "space_group": "Fm-3m", "property": "a calculation that gave no result", "of": {"calculation": "a calculation of field gradients", "settings": {"element": "I", "spin_orbit": false}}, "method": {"name": "a calculation of field gradients, for the crystal as relaxed in r²SCAN+rVV10", "program": "dft"}, "notes": ["The remaining notes are on the crystal's structure and ground state.", "Without a U, the gap in r²SCAN+rVV10 of a compound with moments on an open d shell can be several times too narrow.", "The magnetic orders were compared without spin–orbit coupling, which is strong on Ta, and can change which is lowest.", "r²SCAN+rVV10 can choose the wrong magnetic order, or give one to a crystal that really has none."], "caution": "The crystal's structure or ground state is in some doubt; see the notes after the results.", "structure": {"cell": {"a": 11.474}, "sites": [["Cs", "8c", 0.25, 0.25, 0.25], ["Ta", "4a", 0, 0, 0], ["I", "24e", 0.2436, 0, 0]], "relaxed_in": "r²SCAN+rVV10", "starting_structure": "a calculated one, made by putting other elements into a structure from the Materials Project or the Crystallography Open Database and relaxing it with the learned potential PET-OMat"}, "ground_state": {"method": "r²SCAN+rVV10", "program": "dft", "energy_above_hull_meV_per_atom": 0, "magnetic_order": "ferromagnetic"}, "notes_on_the_results": {"notes": ["The electrons settled in another state when they were calculated again.", "The remaining notes are on the crystal's structure and ground state.", "A distortion to a lower symmetry strains the crystal by up to 0.5%, which is averaged out in the structure that is given."]}, "run_times": {"this_calculation": ["r²SCAN+rVV10 single point with electric field gradients, 3 runs (9 atoms, 5×5×5 k-mesh, spin-polarised): 24 to 50 s each on 16 vCPUs, summing to 1.9 min."]}}